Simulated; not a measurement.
{"formula": "Y2Pd4Ga3Sn", "space_group": "P-4m2", "property": "Mössbauer parameters", "of": {"nucleus": "119Sn"}, "method": {"name": "r²SCAN", "program": "dft", "known_error": "In our tests its isomer shifts missed 27 measured ones by 0.12 mm/s on average, and its splittings were typically a quarter off, and too large for tin(II)."}, "notes": ["The parameters are for atoms at rest. Velocities are for the γ ray of 23.87 keV. The splitting has the sign of eQVzz, for the excited level's tabulated quadrupole moment Q of −132 mb (Stone, IAEA, INDC(NDS)-0833, 2021).", "The isomer shift is against CaSnO₃ or SnO₂, from the density at the nucleus by a straight line that is fitted to the measured shifts of 27 sites. How well it ranks similar crystals hasn't been tested.", "Spin–orbit coupling is left out, which can move the gradients at and beside Sn. In our tests it moved some heavy elements' by next to nothing, and Bi's in Bi₂Se₃ by over half."], "structure": {"cell": {"a": 4.141, "c": 11.063}, "sites": [["Y", "2g", 0, 0.5, 0.2469], ["Pd", "1a", 0, 0, 0], ["Pd", "1b", 0.5, 0.5, 0], ["Pd", "2g", 0, 0.5, 0.6514], ["Ga", "1c", 0.5, 0.5, 0.5], ["Ga", "2g", 0, 0.5, 0.8717], ["Sn", "1d", 0, 0, 0.5]], "relaxed_in": "r²SCAN", "starting_structure": "a calculated one from the Alexandria database"}, "values": {"sites": {"Sn": {"isomer_shift_mm_per_s": 1.62, "quadrupole_splitting_mm_per_s": 0.81, "Vzz_1e21_V_per_m2": -9.74, "asymmetry": 0, "Vzz_axis": "along c"}}}, "ground_state": {"method": "r²SCAN", "program": "dft", "energy_above_hull_meV_per_atom": 47, "magnetic_order": "none"}, "notes_on_the_results": {"notes": ["By Löwdin's projections, Sn's valence shell holds 1.25 s and 2.82 p electrons, of which the p orbital along the axis of Vzz holds 1.07 electrons, and the two across it 0.87 each on average. These counts move charge from anions to cations, so they compare only between sites with like neighbours, and to about 0.03 electron. In our tests such counts followed large changes of a gradient, but not always those of about 10%. In a few test crystals an s electron was worth about +3.6 mm/s of shift, and a p electron −0.4."]}, "run_times": {"this_property": ["r²SCAN single point with electric field gradients (10 atoms, 1,960 k-points): 28 s on 16 vCPUs (AMD EPYC).", "r²SCAN single point with electric field gradients (10 atoms, 968 k-points): 50 s on 4 vCPUs (AMD EPYC).", "r²SCAN single point (10 atoms, 432 k-points): 41 s on 4 vCPUs (AMD EPYC).", "Together these used 14 vCPU-minutes."]}}